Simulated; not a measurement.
{"formula": "PtAu", "space_group": "R-3m", "property": "electric field gradients and quadrupole couplings", "method": {"name": "r²SCAN", "program": "dft", "known_error": "These runs use's own PAW data, which differ from the ground state's."}, "notes": ["The gradients are for atoms at rest. Vzz is the tensor's principal value of largest size. A coupling is the size of eQVzz/h, for the isotope's tabulated quadrupole moment Q (Stone, IAEA, INDC(NDS)-0833, 2021).", "Spin–orbit coupling is left out, which can move the gradients at and beside Pt and Au. In our tests it moved some heavy elements' by next to nothing, and Bi's in Bi₂Se₃ by over half.", "We haven't compared a gradient at Pt with measurement, so the known error doesn't cover it."], "caution": "Some of these results are doubtful; see the notes after them.", "values": {"sites": {"Pt": {"Vzz_1e21_V_per_m2": -6.58, "asymmetry": 0.0}, "Au": {"Vzz_1e21_V_per_m2": 0.61, "asymmetry": 0.0, "Vzz_axis": "along c", "isotope": "197Au", "quadrupole_coupling_size_MHz": 8.0, "highest_NQR_line_MHz": 4.0}}}, "structure": {"cell": {"a": 2.828, "c": 28.274}, "sites": [["Pt", "6c", 0, 0, 0.1264], ["Au", "6c", 0, 0, 0.3764]], "relaxed_in": "r²SCAN", "starting_structure": "a calculated one from the Alexandria database"}, "ground_state": {"method": "r²SCAN", "program": "dft", "energy_above_hull_meV_per_atom": 30, "magnetic_order": "none"}, "notes_on_the_results": {"notes": ["By Löwdin's projections in the DFT code, Au's d orbitals hold 9.75 electrons, and dxy + dx²−y² − (dxz + dyz)/2 − dz² is +0.01, with z along the axis of Vzz. These counts move charge from anions to cations, so they compare only between sites with like neighbours, and to about 0.03 electron. A positive imbalance makes Vzz more positive, but uneven p orbitals, which aren't counted, often outweigh it.", "The gradient at Pt is what is left of large parts that cancel.", "The gradient at Au is less sure than the known error says. Those of linear gold(I) were 11 to 38% too small, and those of square-planar gold(III) up to 1.9 mm/s off, most of all where the measured one is near zero.", "At Pt, a coarser mesh of k-points may change the gradient by up to a quarter, or by 0.04 × 10²¹ V/m² where it is small.", "The remaining notes are on the crystal's structure and ground state.", "Another structure of this formula, one from the Materials Project in space group R-3m too but with its atoms arranged differently, lies 6 meV per atom below the crystal."]}, "run_times": {"this_property": ["r²SCAN single point with electric field gradients (4 atoms, 16,000 k-points): 2.3 min on 4 vCPUs (Intel Xeon).", "r²SCAN single point with electric field gradients on a coarser k-mesh as a check (4 atoms, 6,912 k-points): 77 s on 4 vCPUs (Intel Xeon).", "r²SCAN single point (4 atoms, 3,456 k-points): 19 s on 4 vCPUs (AMD EPYC).", "Together these used 16 vCPU-minutes."]}}